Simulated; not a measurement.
{"formula": "GdPt2Si2", "space_group": "P4/nmm", "property": "altermagnetism and spin splitting", "method": {"name": "r²SCAN", "program": "dft", "known_error": "Its classing of a given order agreed with a second analysis for all 137 antiferromagnets in our tests, so it is as sure as the calculated order and structure."}, "notes": ["These values belong to the calculated collinear order, which may well not be the real one, and another order would have others.", "The values leave out spin–orbit coupling.", "The remaining notes are on the crystal's structure and ground state.", "r²SCAN can choose the wrong magnetic order in a metal."], "caution": "The crystal's structure or ground state is in some doubt; see the notes after the results.", "structure": {"origin_choice": 2, "cell": {"a": 4.199, "c": 9.826}, "sites": [["Gd", "2c", 0.25, 0.25, 0.2543], ["Pt", "2a", 0.75, 0.25, 0], ["Pt", "2c", 0.25, 0.25, 0.6232], ["Si", "2b", 0.75, 0.25, 0.5], ["Si", "2c", 0.25, 0.25, 0.8672]], "relaxed_in": "r²SCAN", "starting_structure": "a measured one from the Crystallography Open Database"}, "values": {"is_altermagnet": false, "largest_spin_moment_within_a_sphere_μB": 7.09}, "ground_state": {"method": "r²SCAN", "program": "dft", "energy_above_hull_meV_per_atom": 0, "magnetic_order": "antiferromagnetic", "kind_of_order_is_decided_in_this_method": false}, "notes_on_the_results": {"notes": ["In the calculated order, spins are opposed in all of the Gd–Gd pairs at 4.20 Å and in half at 5.67 Å. The real crystal's pattern can be another.", "It isn't an altermagnet, since a translation takes one spin's atoms to the other's, which makes the two spins' bands the same at every k-point. None of the orders that were searched is one.", "The remaining notes are on the crystal's structure and ground state.", "The magnetic order is undecided, since the lowest states are too close to rank with confidence."]}}